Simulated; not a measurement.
{"property": "core-level binding energies and their shifts (XPS)", "surface": "bare monoclinic HfO₂(001)", "species": "WF6 (tungsten hexafluoride), after a reaction on the surface. It is split into F5OW (with O from the slab, bonded to the surface's Hf) and F (bonded to the surface's Hf). Within the adsorbate 1 W–F bond opened. Within the slab 2 Hf–O bonds opened.", "structure_from": "r²SCAN+rVV10 in our DFT code relaxed it, after a search with a learned potential. That search was for the whole adsorbate and met this product on the way, so other products may lie lower, and the barrier to it wasn't calculated. In that functional it lies at -4.08 eV from the clean slab and the free adsorbate.", "series": ["Core levels of the products of the adsorption of compounds of W on bare monoclinic HfO₂(001), changing the ligands", "Core levels of the products of the adsorption of the compounds MF6 on bare monoclinic HfO₂(001), changing the central atom M", "Core levels of the products of the adsorption of WF6 on bare HfO₂, changing its form and face", "Core levels of the products of the adsorption of WF6 on monoclinic HfO₂(001), changing how the surface is ended"], "slab": "The slab was cut from the bulk crystal, with 4 trilayers, of which the lowest is held. Its back is bare and relaxed. Here its cell has 64 O, 32 Hf, W and 6 F in all, on 1.06 nm², which makes 0.95 of the added species per nm². The clean face is metastable, as a rearranged form of a slab of 96 atoms lies about 0.4 eV lower in r²SCAN+rVV10.", "definition": "A binding energy is the energy that takes one electron out of that atom's core shell, with the other electrons relaxed and the nuclei held, as in the main line of an X-ray photoelectron spectrum (XPS). It counts from the clean face's vacuum level, with the substrate's own lines held where they are on the clean face, as spectra are aligned in practice. A measured spectrum counts from the sample's Fermi level, and so lies several eV lower, so it's the distances between the lines here, the substrate's included, that compare with one. A shift is this line less the other, so that a positive one is a higher binding energy. Its initial-state part is the change in the depth of the shell's Kohn–Sham level without a hole, and its final-state part is the rest, which is negative where the hole is better screened. Satellites, multiplets and vibrations are left out.", "method": "Plane-wave PAW DFT in VASP 6.6.1, in r²SCAN, HSE06 and PBEsol, all on that one structure, with a cutoff of 450 eV, real-space projectors, Gaussian smearing of 0.05 eV, the Γ point, and the Coulomb kernel cut off across the vacuum. The PAW files are O, Hf_sv_GW, W_sv_GW and F. Each energy is the difference of two self-consistent total energies, with and without the hole (ΔSCF). The hole is spherical and has no spin, and the rest of the core is frozen. The runs have no spin. The electron leaves the slab. Our own classical correction turns the thin slab, with a hole in every cell, into a thick solid with one hole. It treats the hole as a charge in a layered dielectric (after Komsa and Pasquarello, Phys. Rev. Lett. 110, 095505, 2013), whose permittivity is the slab's own answer to a field in r²SCAN. With a hole the bands' fillings are held, with few or no empty bands, so VASP's warnings of too few bands and of their order are expected. The energy is minimised until a step gains under 3 meV, or for at most 16 steps (twice, if those still gain over 30), in PBEsol from the ground state's orbitals, and then in each other functional from the last one's. That aims at the state which grows out of the ground state, though where the hole pulls an empty level down, electrons can drift into it. Charges are Bader's, from critic2, and count the hole's own. They're only a rough guide to a shift, since a hole makes its atom's basin swell, and the border between two atoms of one element moves easily. So a species' gain of Bader electrons overstates what the hole draws from the slab, most of all where its atom is bonded to the surface. A bond here is a distance within about 0.4 Å of the sum of two covalent radii.", "scale": "The calculation gives only differences, so each functional is made to match one measured line of each element, which no shift depends on: W 4f7/2 at 31.4 eV from the Fermi level in tungsten (as given by the X-Ray Data Booklet), with HSE06 made to match r²SCAN on a smaller cell of it; F 1s at 694.31 eV in HF gas (as given by Beach, 1985); Hf 4f7/2 at 14.2 eV from the Fermi level in hafnium (as given by the X-Ray Data Booklet), with HSE06 made to match r²SCAN on HfCl4 gas instead; O 1s at 539.9 eV in H2O gas (as given by Ozaki et al., 2016). ", "known_errors": "Our lab check was on OH, water and small molecules on oxides, half of them on TiO₂. r²SCAN missed 14 measured shifts between two lines of one element in one sample by 0.30 eV on average, or 11% of their mean size (HSE06 by 0.31 eV and PBEsol by 0.29 eV), and by 1.1 at most, and had the right sign in 14 of the 14 of 0.2 eV or more. It missed 4 distances between lines of unlike elements by 0.34 eV on average, or 0.16% (HSE06 by 0.26 eV and PBEsol by 0.53 eV), and by 0.5 at most. That met our own marks. It had no case like this one, with such a species on this sort of substrate, so these values' errors may be larger. A transition metal's own line in a compound is less sure: r²SCAN missed 6 measured shifts of Ti, Cr, Fe and Co between gases by 0.45 eV on average, or 18% (HSE06 by 0.30 eV). The scale of W and Hf is set in a metallic crystal, and carries over to other materials less well. On such scales r²SCAN's binding energies of gases were off from measurements by -0.1 to +0.1 eV for Sn, -1.2 to -0.3 eV for Ti, -1.1 to -0.3 eV for Cr, +0.3 to +0.4 eV for Fe and +0.2 to +0.9 eV for Co (at most 0.3%), and no other element was tested. A distance between such a line and another element's has that error too, and shifts between like compounds should be surer. On the molecules by which we chose the PAW files, r²SCAN's shifts differed on average from those of all-electron PySCF, whose whole core relaxes, by 0.07 eV for W (1%; 4 molecules; 0.03 eV in the final-state part alone), 0.03 eV for F (3%; 8 molecules; 0.01 eV in the final-state part alone), 0.04 eV for Hf (2%; 3 molecules; 0.25 eV in the final-state part alone) and 0.03 eV for O (2%; 8 molecules; 0.05 eV in the final-state part alone). In tests on a few insulators and semiconductors, a line moved by 0.03 eV on average and 0.16 at most with the holes twice as far apart, at the same coverage (21 holes, in PBEsol); by 0.03 eV on average and 0.10 at most with a thicker slab (9 holes, in PBEsol); by 0.01 eV on average and 0.08 at most with a finer k-mesh (15 holes, in PBEsol); by 0.03 eV on average and 0.13 at most with a cutoff of 600 eV and exact projectors (9 holes, in r²SCAN). Between our thin slabs of one compound, the distance of the substrate's own lines from each other varies by up to about 0.4 eV (0.7 in SrTiO₃). No shift of a surface species from a free molecule was checked against measurements, and such a one also has the error of the face's vacuum level. The lines are for this coverage, and include the field of the species in the other cells. In three PBEsol tests outside metals, a quarter of the coverage moved a line by 0.14 to 0.37 eV, or 14 to 27% of the species' change to the vacuum level. A line also depends on its structure: bonds 0.02 Å shorter moved one molecule's Hf 4f by 0.22 eV.", "not_calculated": "The lines of 1 further sort of atom in or beside the species.", "substrate": {"about": "Its own lines are of a hole on one atom near the clean slab's middle, which is only 5 Å under its outermost atoms, moved by their initial-state shifts to the mean of that element's atoms there.", "binding_energy_eV": {"Hf 4f7/2": {"r²SCAN": 22.11, "HSE06": 22.1, "PBEsol": 21.76}, "O 1s": {"r²SCAN": 536.05, "HSE06": 536.04, "PBEsol": 536.18}}, "standard_deviation_of_those_atoms'_levels_in_r²SCAN_eV": {"Hf": 0.02, "O": 0.19}, "electronic_permittivity_in_the_slab's_middle_in_r²SCAN": 4.2, "change_of_the_vacuum_level_from_the_clean_face's_in_r²SCAN_eV": 0.07}, "lines": [{"line": "W 4f7/2", "atom": "W1", "which_is": "W in F5W, bonded to 5 F, and to O of the surface", "atoms_like_it_with_itself": 1, "bond_lengths_ang": {"F": [1.82, 1.83, 1.93, 1.99, 2.12], "surface O": [1.68]}, "height_over_the_clean_face's_outermost_heavy_atom_ang": 2.0, "rerun": "So r²SCAN and HSE06 were run again from r²SCAN's own ground state, which stops sooner, with less of that transfer, and those are the values here. Where a transfer is real, the first value may be the better one. PBEsol's correction for the images takes the new dipole too. At first r²SCAN gave 42.40 eV.", "doubt": "Its energy was slow to settle, probably as electrons drifted into a level that the hole pulls down. So every functional's value may include some or all of that transfer, and a measured line may be split, or lie higher. The functionals differ by over 1 eV, which is far more than usual.", "binding_energy_eV": {"r²SCAN": 42.87, "HSE06": 43.46, "PBEsol": 42.22}, "shifts": [{"from": "free WF6's W bonded to 6 F", "eV": {"r²SCAN": -3.0, "HSE06": -2.98, "PBEsol": -2.96}, "initial-state_part_in_r²SCAN_eV": -0.81, "final-state_part_in_r²SCAN_eV": -2.19}], "in_r²SCAN": {"bader_charge_without_and_with_the_hole_e": [3.2, 3.0], "species'_gain_of_bader_electrons_with_the_hole": 0.85, "correction_for_the_hole's_images_already_included_eV": 3.04}}, {"line": "F 1s", "atom": "F2", "which_is": "F, bonded to 2 Hf of the surface", "atoms_like_it_with_itself": 1, "bond_lengths_ang": {"surface Hf": [2.08, 2.16]}, "height_over_the_clean_face's_outermost_heavy_atom_ang": 0.1, "binding_energy_eV": {"r²SCAN": 690.96, "HSE06": 690.9, "PBEsol": 690.92}, "shifts": [{"from": "free WF6's F bonded to W", "eV": {"r²SCAN": -2.43, "HSE06": -2.55, "PBEsol": -2.42}, "initial-state_part_in_r²SCAN_eV": -1.28, "final-state_part_in_r²SCAN_eV": -1.15}], "in_r²SCAN": {"bader_charge_without_and_with_the_hole_e": [-0.75, 0.0], "species'_gain_of_bader_electrons_with_the_hole": 0.29, "correction_for_the_hole's_images_already_included_eV": 3.02}}, {"line": "F 1s", "atom": "F3", "which_is": "F in F5W, bonded to W, and to Hf of the surface", "atoms_like_it_with_itself": 1, "bond_lengths_ang": {"W": [2.12], "surface Hf": [2.1]}, "height_over_the_clean_face's_outermost_heavy_atom_ang": 0.7, "binding_energy_eV": {"r²SCAN": 691.64, "HSE06": 691.63, "PBEsol": 691.54}, "shifts": [{"from": "free WF6's F bonded to W", "eV": {"r²SCAN": -1.76, "HSE06": -1.82, "PBEsol": -1.8}, "initial-state_part_in_r²SCAN_eV": -0.7, "final-state_part_in_r²SCAN_eV": -1.06}], "in_r²SCAN": {"bader_charge_without_and_with_the_hole_e": [-0.74, -0.01], "species'_gain_of_bader_electrons_with_the_hole": 0.3, "correction_for_the_hole's_images_already_included_eV": 3.2}}, {"line": "F 1s", "atom": "F4", "which_is": "F in F5W, bonded to W, and to Hf of the surface", "atoms_like_it_with_itself": 1, "bond_lengths_ang": {"W": [1.93], "surface Hf": [2.39]}, "height_over_the_clean_face's_outermost_heavy_atom_ang": 0.6, "binding_energy_eV": {"r²SCAN": 692.42, "HSE06": 692.41, "PBEsol": 692.31}, "shifts": [{"from": "free WF6's F bonded to W", "eV": {"r²SCAN": -0.98, "HSE06": -1.05, "PBEsol": -1.03}, "initial-state_part_in_r²SCAN_eV": 0.24, "final-state_part_in_r²SCAN_eV": -1.22}], "in_r²SCAN": {"bader_charge_without_and_with_the_hole_e": [-0.69, 0.0], "species'_gain_of_bader_electrons_with_the_hole": 0.23, "correction_for_the_hole's_images_already_included_eV": 3.24}}, {"line": "F 1s", "atom": "F5", "which_is": "F in F5W, bonded to W, and to 2 Hf of the surface", "atoms_like_it_with_itself": 1, "bond_lengths_ang": {"W": [1.99], "surface Hf": [2.31, 2.61]}, "height_over_the_clean_face's_outermost_heavy_atom_ang": 0.7, "binding_energy_eV": {"r²SCAN": 692.48, "HSE06": 692.49, "PBEsol": 692.38}, "shifts": [{"from": "free WF6's F bonded to W", "eV": {"r²SCAN": -0.91, "HSE06": -0.96, "PBEsol": -0.96}, "initial-state_part_in_r²SCAN_eV": 0.31, "final-state_part_in_r²SCAN_eV": -1.22}], "in_r²SCAN": {"bader_charge_without_and_with_the_hole_e": [-0.73, -0.03], "species'_gain_of_bader_electrons_with_the_hole": 0.23, "correction_for_the_hole's_images_already_included_eV": 3.22}}, {"line": "F 1s", "atom": "F6", "which_is": "F in F5W, bonded to W", "atoms_like_it_with_itself": 2, "bond_lengths_ang": {"W": [1.83]}, "height_over_the_clean_face's_outermost_heavy_atom_ang": 3.0, "doubt": "Its energy was slow to settle, probably as electrons drifted into a level that the hole pulls down. So every functional's value may include some or all of that transfer, and a measured line may be split, or lie higher. ", "binding_energy_eV": {"r²SCAN": 692.29, "HSE06": 692.38, "PBEsol": 692.27}, "shifts": [{"from": "free WF6's F bonded to W", "eV": {"r²SCAN": -1.11, "HSE06": -1.08, "PBEsol": -1.07}, "initial-state_part_in_r²SCAN_eV": 0.17, "final-state_part_in_r²SCAN_eV": -1.28}], "in_r²SCAN": {"bader_charge_without_and_with_the_hole_e": [-0.56, 0.07], "species'_gain_of_bader_electrons_with_the_hole": 0.35, "range_of_the_like_atoms'_initial-state_shifts_from_this_one_eV": [0.0, 0.17], "correction_for_the_hole's_images_already_included_eV": 3.45}}, {"line": "Hf 4f7/2", "atom": "Hf7", "which_is": "surface Hf bonded to 5 O, and to 2 F of the species", "atoms_like_it_with_itself": 1, "bond_lengths_ang": {"O": [1.98, 2.04, 2.14, 2.15, 2.27], "species F": [2.08, 2.39]}, "height_over_the_clean_face's_outermost_heavy_atom_ang": -1.2, "binding_energy_eV": {"r²SCAN": 22.6, "HSE06": 22.61, "PBEsol": 22.23}, "shifts": [{"from": "the substrate's own line", "eV": {"r²SCAN": 0.49, "HSE06": 0.51, "PBEsol": 0.48}, "initial-state_part_in_r²SCAN_eV": 0.27, "final-state_part_in_r²SCAN_eV": 0.22}], "in_r²SCAN": {"bader_charge_without_and_with_the_hole_e": [2.67, 2.83], "correction_for_the_hole's_images_already_included_eV": 2.89}}, {"line": "O 1s", "atom": "O8", "which_is": "surface O bonded to W of the species", "atoms_like_it_with_itself": 1, "bond_lengths_ang": {"species W": [1.68]}, "height_over_the_clean_face's_outermost_heavy_atom_ang": 2.8, "doubt": "Its energy was slow to settle, probably as electrons drifted into a level that the hole pulls down. So every functional's value may include some or all of that transfer, and a measured line may be split, or lie higher. ", "binding_energy_eV": {"r²SCAN": 538.3, "HSE06": 538.55, "PBEsol": 538.3}, "shifts": [{"from": "the substrate's own line", "eV": {"r²SCAN": 2.26, "HSE06": 2.5, "PBEsol": 2.12}, "initial-state_part_in_r²SCAN_eV": 2.02, "final-state_part_in_r²SCAN_eV": 0.24}], "in_r²SCAN": {"bader_charge_without_and_with_the_hole_e": [-0.73, -0.45], "correction_for_the_hole's_images_already_included_eV": 3.34}}, {"line": "Hf 4f7/2", "atom": "Hf9", "which_is": "surface Hf bonded to 4 O, and to 2 F of the species", "atoms_like_it_with_itself": 1, "bond_lengths_ang": {"O": [1.91, 1.97, 2.08, 2.15], "species F": [2.1, 2.31]}, "height_over_the_clean_face's_outermost_heavy_atom_ang": -0.8, "binding_energy_eV": {"r²SCAN": 22.38, "HSE06": 22.39, "PBEsol": 22.02}, "shifts": [{"from": "the substrate's own line", "eV": {"r²SCAN": 0.26, "HSE06": 0.29, "PBEsol": 0.26}, "initial-state_part_in_r²SCAN_eV": -0.03, "final-state_part_in_r²SCAN_eV": 0.29}], "in_r²SCAN": {"bader_charge_without_and_with_the_hole_e": [2.6, 2.77], "correction_for_the_hole's_images_already_included_eV": 2.93}}, {"line": "Hf 4f7/2", "atom": "Hf10", "which_is": "surface Hf bonded to 6 O, and to F of the species", "atoms_like_it_with_itself": 1, "bond_lengths_ang": {"O": [1.99, 2.02, 2.06, 2.12, 2.19, 2.53], "species F": [2.61]}, "height_over_the_clean_face's_outermost_heavy_atom_ang": -1.1, "binding_energy_eV": {"r²SCAN": 21.96, "HSE06": 21.96, "PBEsol": 21.63}, "shifts": [{"from": "the substrate's own line", "eV": {"r²SCAN": -0.15, "HSE06": -0.14, "PBEsol": -0.13}, "initial-state_part_in_r²SCAN_eV": -0.31, "final-state_part_in_r²SCAN_eV": 0.16}], "in_r²SCAN": {"bader_charge_without_and_with_the_hole_e": [2.61, 2.75], "correction_for_the_hole's_images_already_included_eV": 2.9}}], "agreement_of_the_functionals": {"shifts_whose_sign_they_agree_on": 10, "shifts_whose_sign_they_disagree_on": 0, "their_mean_span": "0.09 eV, or 6% of the shifts' mean size"}, "clean_face's_top_atoms'_binding_energies_in_r²SCAN_eV": ["O bonded to 2 Hf, 0.3 Å deep: 535.15", "Hf bonded to 5 O, 0.9 Å deep: 22.14", "Hf bonded to 6 O, 1.1 Å deep: 21.97", "O bonded to 3 Hf, 1.7 Å deep: 536.33", "O bonded to 4 Hf, 2.0 Å deep: 536.36", "O bonded to 4 Hf, 2.6 Å deep: 536.13"], "structure": {"about": "In Å, with z along the outward normal. The atoms with lines are numbered, and the rest of the species and the slab's nearest atoms follow.", "cell_ang": [[10.179, 0.0, 0.0], [0.0, 10.368, 0.0], [0.0, 0.0, 23.0]], "atoms": ["W1 0.00 0.00 0.00", "F2 2.97 0.31 -1.88", "F3 0.54 1.55 -1.35", "F4 0.83 -0.99 -1.43", "F5 -1.49 0.28 -1.29", "F6 -0.72 1.37 0.97", "Hf7 2.46 -1.24 -3.17", "O8 -0.69 -1.31 0.78", "Hf9 -0.91 1.90 -2.83", "Hf10 -2.94 -0.94 -3.09", "F 1.62 0.13 0.82", "O -2.04 3.14 -1.93", "O 0.54 2.98 -3.62", "O 3.39 -2.56 -2.01", "O -4.17 0.44 -2.35", "O -4.38 -2.23 -3.71", "O 0.76 -2.26 -3.67", "O -1.85 -2.33 -2.03", "O -1.40 0.23 -3.97", "O 3.39 -2.49 -4.63", "O -1.84 2.74 -4.57", "O 3.82 0.06 -4.21", "Hf 4.37 1.61 -2.87", "O -3.66 -0.20 -5.03", "O 1.35 -0.08 -4.76", "O -1.64 -2.47 -4.62", "O 3.26 3.07 -2.02", "Hf -0.57 -3.52 -2.93", "Hf 4.65 -3.66 -3.00", "Hf -3.10 4.30 -3.16", "Hf -0.26 3.80 -5.47", "Hf -5.28 -1.34 -5.53", "Hf -0.16 -1.32 -5.42", "Hf -2.52 1.21 -5.83", "Hf 2.05 4.22 -3.09"]}, "run_times": ["the ground state of a slab in VASP, in PBEsol and then r²SCAN and then HSE06, with its answer to a field (103 atoms): 2,553 s on 16 vCPUs (AMD EPYC).", "a core hole of a slab in VASP, in PBEsol and then r²SCAN and then HSE06, 10 runs (103 atoms): 1,250 to 2,865 s each on 16 vCPUs (AMD EPYC, Intel Xeon).", "a core hole of a slab in VASP, in r²SCAN and then HSE06 (103 atoms): 1,739 s on 16 vCPUs (AMD EPYC)."]}